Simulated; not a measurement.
{"fragment": "N2H4", "formula": "H4N2", "covered_by": "(CH3)3CN*, 3 in the cell, or 1.7 a nm²", "face": "Mo(110)", "about": "Part of a network of reactions for the thermal atomic layer deposition of Mo on itself. The slab was cut from the crystal at rev-vdW-DF2's lattice (a = 3.149 Å), and is 6.7 Å thick, with its lowest 50% of atoms held. In rev-vdW-DF2's tests of this slab with Cl, CO and an adatom, a finer k-mesh than the energies' moved an energy of adsorption by up to 0.03 eV (1.5%), a wider cell (where the site was the same) by 0.02 eV (0.8%), and more held layers by 0.02 eV (0.9%), where the percentages are of those energies' mean size. ", "method": "Plane-wave PAW DFT in our DFT code. rev-vdW-DF2 made the structures and vibrations, from starts that learned potentials proposed, and r²SCAN+rVV10, optB88-vdW and RPBE are single points on those structures. optB88-vdW is close kin to rev-vdW-DF2, so their agreement shows little. RPBE has no dispersion, so it binds large fragments too weakly, to the slab and to each other. A star marks what is adsorbed. Energies are electronic, with no zero-point energy unless they say so. PET-MAD ran with D3 dispersion. The slab is Mo100, with its lowest 50 atoms held, in a cell of 1.75 nm² by 25 Å, with a dipole correction. Its k-mesh is 2×2 shifted for structures and 3×3 for energies, which are extrapolated from a Gaussian smearing of 0.2 eV. Each energy had a search for lower electronic states. rev-vdW-DF2's also tested for a magnet, and the other methods have spin only where it found one. In a bond or a structure the slab's atoms are marked (s) and the layer's (l), and z is from the slab's highest atom under the layer alone. Atoms count as bonded within 1.22 times the sum of their covalent radii plus 0.1 Å, and hollows of different stacking aren't told apart. Wavenumbers are with the slab held still, so by the reduced mass the stretch of a bond to one of its atoms is too low, by up to about half where that atom is much the lighter. The layer is held still too, so the stretch of a heavy atom's bond to one of its light atoms can be several times too low. The layer's copies are spectators, and whatever the equation names is added to them. Every structure has that same count, which stay whole on the slab but are arranged anew, and its energy is taken against the layer alone, as its own search arranged it, which needn't be the lowest way. What is added can squeeze the spectators into the rest of a small cell, which can cost more than on a wide face at this coverage. Only a metal atom that is added, bare or in a complex, may bond to spectators, and not if one of its ligands is their like. Any other bond to one counts as another species, and so as another step. Whether such a layer would form, or last at a process's temperature, isn't tested here.", "the_layer_alone_in_rev-vdW-DF2": {"copies_by_their_bonds": {"N to 3 Mo": 3}}, "known_errors": ["Against 9 binding energies of H, O and small molecules on Ru, Rh and Ir, derived from measurements, the mean absolute error was 0.33 eV (29% of the mean size) in rev-vdW-DF2, 0.49 (43%) in r²SCAN+rVV10, 0.33 (29%) in optB88-vdW and 0.29 (25%) in RPBE. In rev-vdW-DF2, all of them were too strong. RPBE's error is mostly that of NH₃ and two alkanes, which it binds too weakly or not at all. In rev-vdW-DF2, 7 differences between them of over 0.2 eV (0.61 on average) were 25% off, and 100% had the right sign. So rev-vdW-DF2 missed our pass mark (0.2 eV and 25%, with differences under 50% off and 85% right in sign). Trends between faces are barely tested. No measured case had a halogen, a precursor or a large ligand, or was on Mo or a compound.", "That check is of clean faces. Among spectators only two values were checked, water's binding among O on Ru and CO's barrier to burning among O on Rh (with 0.44 of a layer, against the measured 0.5), and the mean absolute error was 0.18 eV (20% of the mean size) in rev-vdW-DF2, 0.33 (37%) in r²SCAN+rVV10, 0.18 (21%) in optB88-vdW and 0.27 (30%) in RPBE. These are too few for a pass.", "A lower arrangement may exist. A fragment that is no step's reactant has seldom had such a start.", "Of 161 random states and tops on covered faces, a search twice as long from another seed found one lower by over 0.1 eV for 29 (18%), by 1.12 eV at most, and only a higher one for 25. It found one for 1 of the 2 that had none.", "In 14 random cases with no spin in the narrower cells, VASP's r²SCAN+rVV10 gave the saddles' heights over their two ends within 0.008 eV of this program's on average (1.0% of their mean size), and 0.04 eV at worst."], "search": "The learned potential PET-MAD relaxed 73 starts, and then 32 changes to the lowest. Another learned potential relaxed the lowest again. DFT relaxed 4 of the proposed structures.", "reaction": "N2H4(g) → N2H4*", "its_energy_eV": {"covered": {"rev-vdW-DF2": -1.64, "r²SCAN+rVV10": -1.76, "optB88-vdW": -1.63, "RPBE": -0.78, "range": "0.98 eV, 67% of their mean size (0.13 eV without RPBE)", "signs": "agree"}, "clean": {"rev-vdW-DF2": -1.73, "r²SCAN+rVV10": -1.88, "optB88-vdW": -1.71, "RPBE": -0.91}}, "rise_from_the_clean_face_eV": {"rev-vdW-DF2": 0.09, "r²SCAN+rVV10": 0.11, "optB88-vdW": 0.08, "RPBE": 0.13, "range": "0.05 eV, 49% of their mean size (0.03 eV without RPBE)", "signs": "agree"}, "in_rev-vdW-DF2": {"bonded": "N to 1 Mo (×2)", "bonded_on_the_clean_face": "N to 1 Mo (×2)", "bonds_to_the_slab_Å": {"N1–Mo(s)": [2.28], "N4–Mo(s)": [2.29]}, "own_bonds_Å": {"N1–H2": 1.03, "N1–H3": 1.03, "N1–N4": 1.47, "N4–H5": 1.03, "N4–H6": 1.03}, "bader_charge_e": 0.02, "bader_charges_e": {"N1": -0.74, "H2": 0.37, "H3": 0.38, "N4": -0.74, "H5": 0.37, "H6": 0.38}, "work_function_eV": {"the_layer_alone": 3.92, "with_it": 3.45}, "wavenumbers_cm-1": "114 146 168 299 366 458 478 872 1025 1049 1142 1313 1521 1527 3231 3237 3325 3328", "to_the_nearest_spectators_Å": ["H5–H(l) 2.36", "H6–H(l) 3.67", "H5–H(l) 3.68"], "structure_Å": "N1 0.00 0.00 2.19; H2 -0.68 0.32 2.89; H3 0.92 0.40 2.41; N4 0.14 -1.46 2.20; H5 0.81 -1.77 2.92; H6 -0.79 -1.85 2.41; Mo(s) -0.41 0.56 0.01; Mo(s) 0.57 -2.05 0.02; H(l) 1.23 -4.08 3.03; H(l) -3.54 -4.23 2.92; H(l) 4.37 -0.87 3.00"}, "notes": ["Some of the clean face's values are from a cell of another width."], "run_times": ["a search for a fragment's layers with the learned potential PET-MAD (226 atoms): 4,236 s on 16 vCPUs (AMD EPYC).", "anneals by molecular dynamics, and relaxations with a learned potential, and not DFT (142 atoms): 165 s on one shared H100.", "relaxations with a learned potential, and not DFT, 2 runs (142 to 148 atoms): 2 s each on one shared H100.", "rev-vdW-DF2 relaxation of a slab in our DFT code, 8 runs (142 to 148 atoms): 279 to 553 s each on 16 vCPUs (AMD EPYC).", "rev-vdW-DF2 single point on a slab in our DFT code, with a search for lower electronic states, 3 runs (142 to 148 atoms): 83 to 881 s each on 16 vCPUs (AMD EPYC).", "a search for a fragment's poses with the learned potential PET-MAD (106 atoms): 119 s on 16 vCPUs (AMD EPYC).", "a search for a fragment's poses among spectators with the learned potential PET-MAD (148 atoms): 425 s on 16 vCPUs (AMD EPYC).", "r²SCAN+rVV10 single point on a slab in our DFT code, with a search for lower electronic states, 2 runs (142 to 148 atoms): 276 to 296 s each on 16 vCPUs (AMD EPYC).", "optB88-vdW single point on a slab in our DFT code, with a search for lower electronic states, 2 runs (142 to 148 atoms): 107 to 158 s each on 16 vCPUs (AMD EPYC, Intel Xeon).", "RPBE single point on a slab in our DFT code, with a search for lower electronic states, 2 runs (142 to 148 atoms): 97 to 112 s each on 16 vCPUs (AMD EPYC, Intel Xeon).", "rev-vdW-DF2 force constants of an adsorbate by finite differences in our DFT code (148 atoms): 1,986 s on 16 vCPUs (AMD EPYC)."]}